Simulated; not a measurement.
{"what": "Modifying a surface, as before an etch: OH replaced by Cl, on amorphous HfO₂ with 6.7 OH per nm²", "coverage": "8 exchanges in the cell, which is 6.7 per nm²", "series": "The coverage changes, through 1, 2, 4, 6 and 8 in the cell.", "method": "Plane-wave PAW DFT in our DFT code, with a smooth cutoff centred on 570 eV, a Γ-centred 2×2 mesh, a dipole correction, and Gaussian smearing of 0.02 eV, extrapolated to zero. Slabs and gases were relaxed in r²SCAN+rVV10. RPBE, rev-vdW-DF2 and HSE06 are single points on the r²SCAN+rVV10 structures and lattice, and of those only rev-vdW-DF2 has dispersion. The cell keeps the untreated lattice, so a modified layer can be strained. Energies have no zero-point, thermal or spin–orbit terms, and none is a barrier. Each slab's energy had a search for lower electronic states, spin-polarised ones included (a lighter one in HSE06). Each gas is the lowest of a few shapes, in each functional's own lowest spin, which needn't be the measured ground state.", "starting_surface": "Hf₂₈H₁₄O₆₃, over 119.5 Å². The slab was cut from a glass that the learned potential PET-MAD-S 1.6 quenched from the melt, and that r²SCAN+rVV10 relaxed to zero stress. Its lower part is held, and carries three split water molecules. That potential placed the water, and annealed the slab, and r²SCAN+rVV10 then chose among several forms. This is one patch of 1.2 nm² of one glass, whose sites differ from each other and from other patches'.", "search": "Basin hopping with short anneals, on the learned potentials PET-MAD-XS and PET-MAD-S (1.6), which have no spin, tried 10,461 structures, with the added atoms on the surface, in its bonds and beneath it. From the lowest, 400 more were tried on another learned potential. The lowest structures with other added elements were also tried here, first on a learned potential. The surface's own atoms could move, but none was added or lost beyond the exchange, which fixes only the net composition. A structure didn't count if a molecule had come off (but for a hydride that hydrogen bonds hold), if two like added atoms had bonded, if one lay among the held atoms, or if it stood over 6 Å above the starting top. DFT calculated 20 of them and relaxed 15, with PET-MAD-S choosing the optimiser's steps. The lowest in this cell needn't be the real surface's form, nor one that it can reach.", "known_errors": "This surface's values haven't been checked against measurements. On elemental metals, r²SCAN+rVV10 overbound 14 measured adatoms by a mean 12% of their bonds (0.41 eV), and RPBE erred by 5%. Against nine measured enthalpies of reactions among main-group gases, the bare electronic energies were off by a mean 2% (0.16 eV) in r²SCAN+rVV10, 8% in RPBE, 5% in rev-vdW-DF2 and 2% in HSE06. Against four of tungsten's fluorides, which also lack spin–orbit coupling, r²SCAN+rVV10 overbound by a mean 7% (0.9 eV). Removal energies haven't been checked against measurements, and aren't etch rates. They can jump by several eV between coverages, with how well the hole heals. Of about 1,600 whose remaining atoms another calculation also reached, a fifth were over 10% lower with the rest in its lowest known form. RPBE's removal energies can be far below the others'. In one test each on Si, TiN and HfO₂, relaxing the slabs in RPBE at its own volume raised them by 1, 5 and 19% (up to 0.65 eV), which closed under a fifth of that difference. A second search, twice as hard and from another seed, ended over 0.05 eV a cell above or below the first in 3 of 78 plain overlayers, and in 33 of 76 rebuilt layers. Those 33 differed by a median 3% of the mean reaction energy (0.04 eV), and four by over 10%. On the same structures and one k-point, VASP differed from our DFT code by a mean 0.7% in both 173 reaction energies (0.01 eV) and 100 removal energies (0.03 eV). Lower structures can still have been missed. A rebuilt layer's shift of levels depends on the structure that its search ended in, which all the methods share. In 76 such layers a second search moved it by a mean 22% (0.24 eV) in r²SCAN+rVV10, and by up to 2 eV, with a change of sign. It moved 78 plain overlayers' shifts by a mean 4%, and seven of those by 0.05 to 0.5 eV.", "lowest_structure_in_r²SCAN+rVV10": "Back bonds broken in the cell, besides those of the atoms that were exchanged: 2. Added atoms that lie beneath a neighbour: 0. New bonds among the surface's own atoms: 1 Hf–O.", "reaction_energies_eV (negative is downhill)": [{"reaction": "OH(surface) + HCl(g) → Cl(surface) + H₂O(g)", "mean_from_the_starting_surface": {"r²SCAN+rVV10": -0.08, "RPBE": -0.05, "rev-vdW-DF2": -0.07, "HSE06": -0.08}, "methods_on_its_sign": "they agree", "mean_from_6_to_8_in_the_cell": {"r²SCAN+rVV10": 0.42, "RPBE": 0.5, "rev-vdW-DF2": 0.41, "HSE06": 0.44}}, {"reaction": "OH(surface) + 1/2 Cl₂(g) → Cl(surface) + 1/2 O₂(g) + 1/2 H₂(g)", "mean_from_the_starting_surface": {"r²SCAN+rVV10": 1.44, "RPBE": 1.41, "rev-vdW-DF2": 1.49, "HSE06": 1.56}, "methods_on_its_sign": "they agree"}], "taking_off_an_atom": {"about": "The energy to take one atom of the surface into the gas, alone or with ligands from within 5 Å. PET-MAD-S ranked up to 12 unlike atoms that have enough within that reach, mostly with only their own and the nearest others, and DFT relaxed what the easiest of those left behind. That had no further search, so each value is an upper bound on its reaction's energy in this cell. A lone atom was taken from a modified site. Bonds and moves are net changes, since a like atom can drop into the hole. Only these products were tried.", "from_this_surface": [{"leaves_as": "HfCl₄(g)", "its_unpaired_electrons_in_r²SCAN+rVV10": 0, "energy_eV": {"r²SCAN+rVV10": 4.69, "RPBE": 2.09, "rev-vdW-DF2": 4.05, "HSE06": 3.61}, "methods_on_the_sign": "they agree", "bonds_cut": {"Hf–O": 2, "Hf–Cl": 7}, "net_bonds_gained_by_the_rest": {"Hf–O": 1}, "its_ligands": "It had 4 of its 4 ligands, but by the net change it left 2 of those behind, and took 2 from other atoms.", "atoms_tried": 6, "largest_move_of_the_rest_Å": 2.19}]}, "the_modified_layer": {"about": "All in r²SCAN+rVV10, as means over each group. For the surface's own atoms, two numbers are the values before and after the modification. Bonds are judged by distance. A back bond joins two of the starting surface's atoms, other than H and terminal groups, and counts as broken once it's 25% longer or another atom has gone into it. ICOHP (more negative for a stronger covalent bond, and not a bond energy) and the bond order ICOBI come from our DFT code's own, still provisional projection, and compare only between bonds of the same elements. Bader's charges are left out where their basins are in doubt. Löwdin's depend on the projection, and show only trends.", "added_atoms": [{"atoms": "4 Cl, bonded to 2 Hf", "height_over_those_Å": 1.41, "Bader_charge_e": -0.67, "Löwdin_charge_e": -0.26, "Cl–Hf": {"length_Å": 2.586, "range_Å": [2.43, 2.88], "ICOHP_eV": -3.42, "ICOBI": 0.51}}, {"atoms": "2 Cl, bonded to 3 Hf", "height_over_those_Å": 1.48, "Bader_charge_e": -0.69, "Löwdin_charge_e": -0.24, "Cl–Hf": {"length_Å": 2.709, "range_Å": [2.56, 2.84], "ICOHP_eV": -2.52, "ICOBI": 0.36}}, {"atoms": "2 Cl, bonded to 1 Hf", "height_over_those_Å": 1.96, "Bader_charge_e": -0.68, "Löwdin_charge_e": -0.38, "Cl–Hf": {"length_Å": 2.507, "range_Å": [2.37, 2.64], "ICOHP_eV": -4.3, "ICOBI": 0.71}}], "lowest_and_highest_added_atom_over_the_starting_top_Å": [-2.52, 0.61], "mean_distance_to_the_nearest_like_added_atom_Å": {"Cl": 3.19}, "the_surface's_atoms": [{"atoms": "2 Hf, bonded to 1 Cl of the added atoms", "rise_Å": -0.06, "Bader_charge_e": [2.7, 2.66], "change_of_Löwdin_charge_e": -0.09, "back_bonds_an_atom": {"before": 6.5, "kept": 5.5, "lost_in_the_exchange": 1.0}, "kept_back_bonds": {"to": "O", "length_Å": [2.137, 2.128], "ICOHP_eV": [-4.48, -4.63], "ICOBI": [0.552, 0.57]}}, {"atoms": "3 Hf, bonded to 2 Cl of the added atoms", "rise_Å": -0.01, "Bader_charge_e": [2.72, 2.65], "change_of_Löwdin_charge_e": -0.13, "back_bonds_an_atom": {"before": 6.7, "kept": 4.7, "broken": 0.3, "lost_in_the_exchange": 1.7}, "kept_back_bonds": {"to": "O", "length_Å": [2.133, 2.091], "ICOHP_eV": [-4.57, -5.0], "ICOBI": [0.558, 0.619]}}, {"atoms": "2 Hf, bonded to 4 Cl of the added atoms", "rise_Å": 0.17, "Bader_charge_e": [2.74, 2.59], "change_of_Löwdin_charge_e": -0.26, "back_bonds_an_atom": {"before": 6.0, "kept": 2.5, "broken": 0.5, "lost_in_the_exchange": 3.0}, "kept_back_bonds": {"to": "O", "length_Å": [2.032, 1.991], "ICOHP_eV": [-5.73, -6.21], "ICOBI": [0.708, 0.81]}}], "broken_back_bonds_in_the_cell": 2}, "levels_eV": {"about": "The edges are the highest filled and lowest empty levels on the mesh, from the vacuum over the top face. The whole slab's are often states of its untreated back. They are a thin slab's, which may be surface states, and aren't the bulk's ionisation energy or electron affinity.", "edges": {"r²SCAN+rVV10": {"before": {"whole_slab": [-5.67, -1.39]}, "after": {"whole_slab": [-7.89, -3.67]}}, "HSE06": {"before": {"whole_slab": [-6.37, -1.06]}, "after": {"whole_slab": [-8.53, -3.28]}}}, "rise_of_the_vacuum_level_over_the_held_atoms'_potential": {"r²SCAN+rVV10": 2.23, "RPBE": 2.18, "rev-vdW-DF2": 2.13, "HSE06": 2.25}}, "other_structures": {"others_that_r²SCAN+rVV10_relaxed_to_within_0.01_to_0.2_eV_a_cell": 3, "some_with_other_sites_or_bonds (which needn't be the next lowest)": [{"r²SCAN+rVV10_energy_above_this_one_eV_a_cell": 0.24, "added_atoms": "6 Cl bonded to 2 Hf; 1 Cl bonded to 1 Hf; 1 Cl bonded to 3 Hf. Broken bonds of the surface's own: 0."}]}, "structure": {"about": "Relaxed in r²SCAN+rVV10, in Cartesian Å, and without its 60 deepest atoms.", "cell": [[11.045, 0.0, 0.0], [-0.301, 10.819, 0.0], [0.0, 0.0, 32.0]], "added": ["Cl 4.89 5.46 15.61", "Cl 2.94 7.16 13.76", "Cl 3.03 3.17 13.53", "Cl 6.23 3.41 13.30", "Cl 6.42 10.80 13.25", "Cl 3.12 10.71 13.13", "Cl 10.84 2.51 12.73", "Cl 0.72 8.77 12.48"], "others": ["Hf 4.67 5.38 13.25", "O 6.16 6.42 12.62", "Hf 4.81 1.69 11.97", "O 0.97 5.06 11.74", "O 9.46 6.80 11.60", "O 3.60 5.50 11.51", "Hf 2.10 6.73 11.44", "O 9.54 10.48 11.25", "Hf 7.47 6.54 11.21", "Hf 1.81 3.21 11.18", "Hf 7.90 0.23 11.14", "O 6.48 1.84 10.92", "O 1.68 1.17 10.91", "O 7.86 8.64 10.84", "O 8.32 4.70 10.77", "O 3.82 2.88 10.76", "Hf 9.99 8.55 10.64", "Hf 2.33 10.19 10.63", "Hf 10.33 5.13 10.63", "O 4.48 0.23 10.57", "O 2.93 8.16 10.27", "O 8.84 1.77 10.23", "O -0.02 3.16 10.03", "Hf 10.77 1.07 10.01", "O 0.40 6.93 9.99", "O 0.46 9.83 9.74", "O 5.80 4.36 9.63", "Hf 7.44 3.19 9.59", "O 6.71 10.45 9.51"]}, "run_times": ["r²SCAN+rVV10 relaxation of the starting surface in our DFT code, with other functionals' single points (105 atoms): 673 s on 16 vCPUs (AMD EPYC).", "r²SCAN+rVV10 relaxations of a gas in our DFT code, with other functionals' single points, 6 runs (2 to 5 atoms): 29 to 800 s each on 8 vCPUs (AMD EPYC).", "relaxations with the treatment undone, on the learned potential PET-MAD-S (1.6): 423 s on 16 vCPUs (AMD EPYC).", "HSE06 single points in our DFT code, from r²SCAN+rVV10's states, 2 runs (97 to 105 atoms): 58 to 103 s each on one H200.", "basin hopping on the learned potentials PET-MAD-XS and PET-MAD-S (1.6), 2 runs (97 atoms): 1,897 to 2,683 s each on 16 vCPUs (AMD EPYC).", "random changes to structures, with no calculation, 2 runs: 6 to 7 s each on 4 vCPUs (AMD EPYC).", "relaxations with a learned potential, and not DFT, 3 runs (97 atoms): 2 to 18 s each on one shared H100.", "r²SCAN+rVV10 relaxations of a coverage's candidates in our DFT code, with other functionals' single points (97 atoms): 4,131 s on 16 vCPUs (AMD EPYC).", "r²SCAN+rVV10 relaxations of the surfaces that products leave behind, in our DFT code, with other functionals' single points (92 atoms): 1,250 s on 16 vCPUs (Intel Xeon)."]}